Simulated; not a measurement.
{"fragment": "Ir(CH2CHCH2)(CO)", "formula": "IrC4H5O", "face": "IrSi(011)", "about": "Part of a network of reactions for the thermal atomic layer deposition of IrSi on itself. The slab was cut from the crystal at rev-vdW-DF2's lattice (a = 5.556, b = 3.295, c = 6.265 Å), and is 7.4 Å thick, with its lowest 50% of atoms held and Si outermost. In rev-vdW-DF2 it had the lowest surface energy, by only 1 to 3%, of 38 endings of 9 low-index faces that aren't polar, each in its smallest cell, at chemical potentials midway between those of the film's equilibria with its two neighbouring solids. In rev-vdW-DF2's tests of this slab with Cl, CO and an adatom, a finer k-mesh than the energies' moved an energy of adsorption by up to 0.03 eV (1.6%), and more held layers by 0.07 eV (4.1%), where the percentages are of those energies' mean size.", "method": "Plane-wave PAW DFT. rev-vdW-DF2 made the structures and vibrations, from starts that learned potentials proposed, and r²SCAN+rVV10, optB88-vdW and RPBE are single points on those structures. optB88-vdW is close kin to rev-vdW-DF2, so their agreement shows little, and RPBE has no dispersion, so it binds large fragments too weakly. A star marks what is adsorbed. Each fragment is alone in its cell on a clean face, where a film that grows is crowded and rough. Energies are electronic, with no zero-point energy unless they say so. The slab is Ir48Si48, with its lowest 48 atoms held, in a cell of 1.57 nm² by 25 Å, with a dipole correction. Its k-mesh is 2×2 shifted for structures and 2×2 shifted for energies, which are extrapolated from a Gaussian smearing of 0.2 eV. Each energy had a search for lower electronic states. rev-vdW-DF2's also tested for a magnet, and the other methods have spin only where it found one. Free molecules and solids were relaxed in rev-vdW-DF2 too, in cells and meshes of their own, and each method has one cutoff for them and the slab. Atoms count as bonded within 1.22 times the sum of their covalent radii plus 0.1 Å, and hollows of different stacking aren't told apart. Wavenumbers are with the slab held still, so by the reduced mass the stretch of a bond to one of its atoms is too low, by up to about half where that atom is much the lighter.", "search": "The learned potential PET-MAD relaxed 112 starts, which were made by docking it at random sites. It then tried 96 changes to the lowest. Another learned potential relaxed 144 more starts. DFT relaxed 5 of the proposed structures.", "known_errors": ["Against 9 binding energies of H, O and small molecules on Ru, Rh and Ir, derived from measurements, the mean absolute error was 0.33 eV (29% of the mean size) in rev-vdW-DF2, 0.49 (43%) in r²SCAN+rVV10, 0.33 (29%) in optB88-vdW and 0.29 (25%) in RPBE. In rev-vdW-DF2, all of them were too strong. RPBE's error is mostly that of NH₃ and two alkanes, which it binds too weakly or not at all. In rev-vdW-DF2, 7 differences between them of over 0.2 eV (0.61 on average) were 25% off, and 100% had the right sign. So rev-vdW-DF2 missed our pass mark (0.2 eV and 25%, with differences under 50% off and 85% right in sign). Trends between faces are barely tested. No measured case had a halogen, a precursor or a large ligand, or was on Mo or a compound.", "In all 26 whole reactions that were checked against tabulated enthalpies (of metal halides, carbonyls and RuO₄), all four methods put the way from the gaseous precursor to the film too far uphill, by a mean 1.6 to 1.9 eV a molecule (47% to 57% of the mean size). Their spread doesn't show this error, and how it's shared among the steps is unknown.", "A random 75 early fragments were searched again, about three times as hard and from another seed. In rev-vdW-DF2 that found a state over 0.1 eV lower (3% of a mean formation energy) in 6 of them, by at most 0.8 eV. The larger ones among them had had about 50 to 65 starts on PET-MAD, where later ones have 112."], "first_starts_that_became_something_else_on_PET-MAD": {"IrH(CH2CCH2)(CO)*": 1}, "formation_energy_eV": {"reaction": "Ir(solid) + 4 CH4(g) + H2O(g) → Ir(CH2CHCH2)(CO)* + 6.5 H2(g)", "rev-vdW-DF2": 3.39, "r²SCAN+rVV10": 3.68, "optB88-vdW": 3.3, "RPBE": 4.59, "range": "1.29 eV, 34% of their mean size (0.38 eV without RPBE)", "signs": "agree"}, "in_rev-vdW-DF2": {"bonded": "Ir to 4 Ir and 2 Si; C to 1 Si", "bonds_to_the_slab_Å": {"Ir1–Si(s)": [2.29, 2.62], "Ir1–Ir(s)": [2.71, 2.93, 2.94, 3.05], "C2–Si(s)": [1.96]}, "own_bonds_Å": {"C2–C5": 1.51, "Ir1–C7": 2.21, "C5–C7": 1.42, "Ir1–C10": 1.87, "C10–O11": 1.16}, "bader_charge_e": -0.96, "bader_charges_e": {"Ir1": -0.24, "C2": -0.57, "C5": -0.04, "C7": -0.1, "C10": 0.91, "O11": -1.11}, "work_function_eV": {"clean": 4.95, "with_it": 4.67}, "d_band_centre_of_the_bonded_atoms_when_clean_eV": -2.11, "largest_move_of_a_slab_atom_Å": 0.29, "poses_and_their_eV_above_it_on_the_structures_mesh": [["Ir to 4 Ir and 2 Si; C to 1 Si", 0.0], ["Ir to 4 Ir and 2 Si; C to 1 Si", 0.03], ["Ir to 3 Ir and 2 Si; C to 1 Si", 0.11], ["Ir to 4 Ir and 2 Si; C to 1 Si; C to 1 Ir", 0.17], ["Ir to 4 Ir and 2 Si; C to 1 Si; C to 1 Ir", 0.35]], "structure_Å": "Ir1 0.00 0.00 0.99; C2 0.34 -3.47 2.08; H3 1.24 -3.88 2.57; H4 -0.54 -4.02 2.46; C5 0.17 -2.02 2.48; H6 0.94 -1.64 3.15; C7 -1.05 -1.31 2.42; H8 -1.91 -1.81 1.97; H9 -1.30 -0.64 3.25; C10 0.45 1.27 2.29; O11 0.79 2.00 3.12; Si(s) -0.05 0.34 -1.61; Ir(s) 2.00 1.40 -0.84; Ir(s) -2.34 -0.02 -0.77; Ir(s) -0.36 -1.97 -0.85; Ir(s) -0.63 2.47 -0.47; Si(s) 1.90 -0.95 0.12; Si(s) 0.43 -4.02 0.21"}, "run_times": ["a search for a fragment's poses with the learned potential PET-MAD (107 atoms): 787 s on 16 vCPUs (AMD EPYC).", "relaxations with a learned potential, and not DFT (107 atoms): 35 s on one shared H100.", "rev-vdW-DF2 relaxation of a slab, 6 runs (96 to 107 atoms): 55 to 368 s each on 16 vCPUs (AMD EPYC, Intel Xeon).", "rev-vdW-DF2 single point on a slab, with a search for lower electronic states, 3 runs (96 to 107 atoms): 29 to 915 s each on 16 vCPUs (AMD EPYC, Intel Xeon).", "r²SCAN+rVV10 single point on a slab, with a search for lower electronic states, 2 runs (96 to 107 atoms): 116 to 139 s each on 16 vCPUs (AMD EPYC).", "optB88-vdW single point on a slab, with a search for lower electronic states, 2 runs (96 to 107 atoms): 31 to 40 s each on 16 vCPUs (AMD EPYC).", "RPBE single point on a slab, with a search for lower electronic states, 2 runs (96 to 107 atoms): 21 to 52 s each on 16 vCPUs (AMD EPYC).", "rev-vdW-DF2 force constants of an adsorbate by finite differences in the DFT code, 2 runs (107 atoms): 563 to 2,211 s each on 16 vCPUs (AMD EPYC, Intel Xeon)."]}